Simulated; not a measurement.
{"formula": "AgTa2S4", "space_group": "P-3m1", "property": "relaxed structure and formation energy", "method": {"name": "r²SCAN+rVV10", "program": "dft", "known_error": "On layered crystals in our tests, it missed measured formation enthalpies by 0.08 eV per atom and volumes by 1.9% on average. Its competing phases and elements may have used any of our builds. Put on one zero, their energies agreed within 0.13 meV per atom in nine of ten, but about one magnetic run in fifty ended in another state."}, "notes": ["The values with spin–orbit coupling rest on a further run, with no atom moved. All the others leave it out.", "The hull is built from a list of measured and predicted phases of these elements, in the same method. Most of those were relaxed by a learned potential and then loosely by DFT, which in a few left the potential's cell as it was.", "In our tests the cohesive energies of 22 transition metals missed by 0.4 eV per atom on average, and a compound carries its elements' errors in proportion.", "The states at the Fermi level are averaged over about 0.1 eV.", "A label such as S1 counts that element's sites, in the structure's order.", "The formation energy is relative to fcc Ag, bcc Ta and orthorhombic S₈."], "values": {"formation_energy_eV_per_atom": -1.002, "energy_above_hull_meV_per_atom": 48, "cohesive_energy_eV_per_atom": 5.6, "band_gap_eV": 0.0, "states_at_fermi_level_per_eV_per_atom": 0.32, "unenhanced_sommerfeld_coefficient_mJ_per_K2_per_mol_of_atoms": 0.75, "density_g_per_cm3": 7.81, "volume_Å3_per_atom": 18.17, "magnetic_order": "none", "formation_energy_with_spin_orbit_eV_per_atom": -0.995, "band_gap_with_spin_orbit_eV": 0.0, "states_at_fermi_level_with_spin_orbit_per_eV_per_atom": 0.32, "dimensions_of_bonding": 2, "is_polar": false, "nearest_neighbours_Å": {"Ta–S": 2.45, "Ag–S": 2.77}, "neighbours": {"Ag": "6 S at 2.77 Å and 6 Ag at 3.36 Å", "Ta": "6 S (3 at 2.45 and 3 at 2.50 Å) and 6 Ta at 3.36 Å [TaS₆ trigonal prism]", "S1": "3 Ta at 2.50 Å and 3 Ag at 2.77 Å", "S2": "3 Ta at 2.45 Å"}, "shortest_distances_of_other_pairs_Å": {"Ag–Ta": 3.54}, "lowest_mixture_of_other_formulas": [{"formula": "AgTa4S8", "space_group": "P6_3/mmc", "share_of_atoms": 0.929, "formation_energy_eV_per_atom": -1.131, "structure_is_by_analogy": true}, {"formula": "Ag", "share_of_atoms": 0.071}], "energy_above_that_mixture_meV_per_atom": 48}, "structure": {"cell": {"a": 3.358, "c": 13.026}, "sites": [["Ag", "1a", 0, 0, 0], ["Ta", "2c", 0, 0, 0.2721], ["S", "2d", "1/3", "2/3", 0.1515], ["S", "2d", "1/3", "2/3", 0.3875]], "relaxed_in": "r²SCAN+rVV10", "before_relaxation": {"source": "a calculated one from the Materials Project", "space_group": "P-3m1", "cell": {"a": 3.381, "c": 14.009}, "sites": [["Ag", "1a", 0, 0, 0], ["Ta", "2c", 0, 0, 0.2573], ["S", "2d", "1/3", "2/3", 0.1447], ["S", "2d", "1/3", "2/3", 0.3652]]}}, "notes_on_the_results": {"notes": ["DFT reaches this structure both by itself and after a learned potential has taken the relaxation's first steps. No distortion of lower symmetry was looked for, except any that an order of spins or orbitals brings, so the crystal may be unstable against one.", "Through its 6 S, Ag shares faces with 2 Ta, edges with 6 Ag, and corners with 12 Ta. Through its 6 S, Ta shares a face with 1 Ag, edges with 6 Ta, and corners with 6 Ag.", "The strongest bonds, judged by their lengths, form layers, and the shortest contact between those is S–S at 3.51 Å.", "Another structure of this formula, one built by analogy with a form of AgNb₂S₄, in space group P3m1, lies 24 meV per atom below the crystal. That structure has a formation energy of −1.026 eV per atom and 18.6 Å³ per atom, and is listed with 7 atoms in its primitive cell. On its own mesh of k-points, that structure's gap is zero in r²SCAN+rVV10.", "No lower state came from starting with parallel or opposed spins."]}, "run_times": {"relaxation_and_ground_state": ["The learned potential PET-MAD, first guess at the structure, which DFT may not use (7 atoms): 12 s on 4 vCPUs (Intel Xeon).", "r²SCAN+rVV10 single point, 8 runs (7 atoms): from 6 s (324 k-points, light settings) to 26 s (324 k-points, spin-polarised, light settings) on 4 vCPUs (Intel Xeon), summing to 1.9 min.", "r²SCAN+rVV10 single point, 5 runs (14 atoms, spin-polarised, light settings): from 7 s to 44 s (both of those: 144 k-points) on 16 vCPUs (Intel Xeon), summing to 98 s.", "r²SCAN+rVV10 relaxation, 2 runs (7 atoms): 9 s (363 k-points, 7 steps) and 11 s (900 k-points, 5 steps) on 16 vCPUs (Intel Xeon).", "r²SCAN+rVV10 relaxation, 2 runs (7 atoms, 144 k-points, 6 steps): 17 to 18 s each on 4 vCPUs (Intel Xeon).", "r²SCAN+rVV10 single point with band energies (7 atoms, 432 k-points, bands at 192 k-points): 17 s on 16 vCPUs (Intel Xeon).", "r²SCAN+rVV10 single point with density of states (7 atoms, 225 k-points, 1,800-point k-mesh for the density of states): 10 s on 16 vCPUs (Intel Xeon).", "r²SCAN+rVV10+SOC single point with density of states (7 atoms, 225 k-points, 1,800-point k-mesh for the density of states): 15 s on 16 vCPUs (Intel Xeon).", "Together these used 54 vCPU-minutes."]}}